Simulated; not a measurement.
{"formula": "SrNbO3", "space_group": "Pnma", "property": "plasma frequency and Fermi velocity", "method": {"name": "r²SCAN", "program": "The DFT code and BoltzTraP2 26.3.1", "known_error": "In our tests on 28 metals, its plasma frequencies missed the measured ones by 13% in the median and were mostly too high, most of all in the magnets Fe and FeSn, at 1.7 and 2.6 times the measured."}, "notes": ["BoltzTraP2 interpolated the bands from 2448 irreducible k-points. The sums over the Fermi surface are at 300 K, without spin–orbit coupling. The plasma frequency is Drude's, unscreened. All electrons are taken to have one mean free path λ, which isn't calculated. Correlations that make electrons heavier are left out."], "structure": {"cell": {"a": 5.694, "b": 8.063, "c": 5.699}, "sites": [["Sr", "4c", 0.0125, 0.25, 0.5008], ["Nb", "4a", 0, 0, 0], ["O", "4c", 0.4965, 0.25, 0.4665], ["O", "8d", 0.2257, 0.5171, 0.2744]], "relaxed_in": "r²SCAN", "starting_structure": "a measured one from the Crystallography Open Database"}, "values": {"plasma_frequency_eV": 4.71, "rms_fermi_velocity_1e5_m_per_s": 6.67, "resistivity_times_mean_free_path_1e-16_ohm_m2": 14.9, "lowest_plasma_frequency_eV": 4.68, "highest_plasma_frequency_eV": 4.72, "resistivity_times_mean_free_path_along_best_axis_1e-16_ohm_m2": 14.7, "resistivity_times_mean_free_path_along_worst_axis_1e-16_ohm_m2": 15.0}, "ground_state": {"method": "r²SCAN", "program": "dft", "energy_above_hull_meV_per_atom": 0, "magnetic_order": "none"}, "notes_on_the_results": {"notes": ["The plasma frequency is 4.72 eV along a, 4.71 along b and 4.68 along c, with a root mean square of 4.71.", "The resistivity times λ is 14.7 × 10⁻¹⁶ Ω m² along a, 14.9 along c and 15.0 along b, with a harmonic mean of 14.9."]}, "run_times": {"this_property": ["r²SCAN single point with band energies, 10 runs (20 atoms, 200 k-points): from 14 s (bands at 60 k-points) to 2.5 min (bands at 1,224 k-points) on 16 vCPUs, summing to 8.9 min.", "BoltzTraP2, band interpolation and Boltzmann transport, 5 runs (20 atoms, 6 bands): from 5 s (60 irreducible k-points) to 41 s (2,448 irreducible k-points) on 4 vCPUs (AMD EPYC), summing to 70 s.", "Together these used 2.5 vCPU-hours."]}}